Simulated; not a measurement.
{"formula": "SrAl2Cl8", "space_group": "I4_1/acd", "property": "lattice thermal conductivity", "of": {"temperature_K": 300}, "method": {"name": "harmonic phonons by finite displacements in r²SCAN+rVV10", "program": "Our DFT code for the forces and phonopy 4.13 for the interpolation, with our own scripts for the force constants and sums", "known_error": "In our tests of r²SCAN, 11 of 136 crystals with a measured structure had an imaginary mode, and in 7 crystals whose lowest mode was at 20i to 73i cm⁻¹, VASP's lay within 9 cm⁻¹ of it."}, "notes": ["Wavevectors q are in the reciprocal axes of the conventional cell.", "The remaining notes are on the crystal's structure and ground state.", "A real form can lie above another if it is made at high pressure or temperature. DFT can also misrank two forms, as r²SCAN puts rutile above anatase, and hcp Co above bcc.", "The gap of a halide in r²SCAN+rVV10 is typically 25 to 35% too narrow, by our tests."], "caution": "Some of these results are doubtful; see the notes after them.", "values": {"conductivity_W_per_m_K": null}, "structure": {"origin_choice": 2, "cell": {"a": 11.23, "c": 20.576}, "sites": [["Sr", "8b", 0, 0.25, 0.125], ["Al", "16e", 0.0346, 0, 0.25], ["Cl", "32g", 0.0708, 0.0064, 0.8365], ["Cl", "32g", 0.0931, 0.1085, 0.0124]], "relaxed_in": "r²SCAN+rVV10", "starting_structure": "a calculated one from the Materials Project"}, "ground_state": {"method": "r²SCAN+rVV10", "program": "our DFT code", "energy_above_hull_meV_per_atom": 11, "magnetic_order": "none"}, "notes_on_the_results": {"notes": ["No conductivity was calculated, since the Boltzmann equation needs every phonon to be real.", "There are imaginary modes at 2 of the 3 wavevectors that were calculated. The lowest calculated mode is 21i cm⁻¹ at the zone-boundary point q = (0, 0, 1). It has 96% of its kinetic energy on Cl. Cl moves furthest. So the crystal would probably distort at 0 K, unless zero-point motion prevents it. Heat can make such a structure stable, which harmonic phonons can't show.", "The remaining notes are on the crystal's structure and ground state.", "The crystal lies 11 meV per atom above another structure of this formula, one from the Materials Project in space group P2/c."]}, "run_times": {"this_property": ["Our DFT code, r²SCAN+rVV10 single point (44 atoms, 2×2×2 k-mesh): 33 s on 4 vCPUs (AMD EPYC).", "Our DFT code, r²SCAN+rVV10 single point, 45 runs: from 15 s (44 atoms, 2×2×2 k-mesh) to 41 s (88 atoms, 4 k-points) on 16 vCPUs, summing to 20 min.", "Our DFT code, r²SCAN DFPT permittivity and Born charges with their ground state (44 atoms, 2×2×2 k-mesh, further k-points of its own for the field's response): 48 s on 16 vCPUs (AMD EPYC).", "phonopy, phonon spectrum and thermal properties from given force constants (44 atoms): 10 s on 4 vCPUs (AMD EPYC).", "phonopy, phonon density of states from given force constants (44 atoms): 4 s on 4 vCPUs (AMD EPYC).", "Together these used 5.6 vCPU-hours."]}}